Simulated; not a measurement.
{"material": "Ba₀.₅Sr₀.₅Hf₀.₂₅Ge₀.₇₅O₃/La₀.₅Bi₀.₅ScO₃ on La₀.₅Bi₀.₅ScO₃(001)", "family": "junctions of perovskite oxides", "design": {"substrate": "La0.5Bi0.5ScO3", "face": "001", "first": "Ba0.5Sr0.5Hf0.25Ge0.75O3", "second": "La0.5Bi0.5ScO3"}, "junction": "Ba₀.₅Sr₀.₅Hf₀.₂₅Ge₀.₇₅O₃/La₀.₅Bi₀.₅ScO₃ on La₀.₅Bi₀.₅ScO₃(001)", "structure": "perovskite", "substrate": "La₀.₅Bi₀.₅ScO₃", "face": "(001)", "method": {"program": "dft", "version": "0.2.0 for most permittivities and relaxations of superlattices", "settings": "PAW at 520 eV. Each layer is relaxed in r²SCAN as a strained bulk crystal. Its band edges are those of a dielectric-dependent hybrid, which is PBE0 with its share of exact exchange set once to the inverse of the layer's electronic permittivity in r²SCAN. r²SCAN adds the shifts from a finer k-mesh and from spin–orbit coupling. The potentials at the atoms of an r²SCAN superlattice line up the two layers, whose middles are held while the interfaces relax, and the barriers are the mean of its two interfaces'."}, "check_against_measurements": {"summary": "The barrier for holes was compared with five measured junctions (Schafranek et al., 2011; Treske et al., 2015; Baniecki et al., 2017; Kim et al., 2019; Hoffmann et al., 2026), which are too few for a verdict. Two of the five are photoemission values that their authors think 0.3 and 0.4 eV too small, and two more junctions were left out since laboratories disagree. Its mean error was 0.58 eV in a value, more than the measured values' mean size of 0.34 eV, and 0.43 eV in a change between two junctions, which beats predicting no change (0.73 eV) only through one of the five. Two barriers calculated as 1.1 eV were measured as 0.16 and 0.30 eV, and one calculated as −0.54 eV as 0.15 eV. HSE06, which hadn't been chosen beforehand, did better on the same five, with 0.37 eV in a value and 0.16 eV in a change. The barrier for electrons did worse than predicting no change, with a mean error of 1.2 eV on six junctions, whose values were derived from valence offsets and gaps, or from tunnelling fits that their authors call underestimates (Kim et al., 2017 and 2019; Cho et al., 2021). Alloys and the gaps are unchecked.", "properties": {"barrier for holes": {"bar": "missed, with too few cases, an error in a change of 0.43 eV, against a bar of 0.35 and 0.73 for predicting no change, and an error in a value of 0.58 eV, against a bar of 0.17", "least_change_taken_as_resolved": "0.75 eV"}}, "failed": {"barrier for electrons": "an error in a change of 0.83 eV, against a bar of 0.13 and 0.27 for predicting no change"}}, "warnings": "An alloy is one small ordered cell, the interfaces are undoped, and the atoms don't vibrate. Whether a layer could be grown, or would relax its strain, separate or take another structure, is untested. Each bulk layer keeps a centre of inversion, so a ferroelectric is calculated unpolarised. The superlattice's free planes can polarise. In five junctions with a titanate, barring their moves in the plane changed the r²SCAN line-up by up to 0.05 eV. Relaxed in the DFT code's r²SCAN, eleven alloys' lattice constants lay from 0.1% below to 0.8% above the interpolated ones, so an alloy's strains can be out by that much. Two B cations in equal amounts are in rock-salt order, whose gap may be far from a random alloy's. The layers share an AO plane at one interface and a BO₂ plane at the other, and the barriers are the mean of the two. Those planes leave no charge even where the cations' valences differ, so any electron gas is left out.", "definitions": "The barrier for electrons is the second layer's conduction edge less the first's, and that for holes is the first's valence edge less the second's. Of the four methods, the last is the result, and the only one that the check against measurements speaks of. The substrate only sets the lattice in the plane. Strain is positive under tension, against a lattice that in an alloy is interpolated linearly between calculated ones.", "barriers_from_the_first_layer_into_the_second_eV": {"r²SCAN": {"electrons": 1.848, "holes": -0.448}, "HSE06": {"electrons": 1.892, "holes": -0.805}, "dielectric-dependent hybrid": {"electrons": 1.807, "holes": -0.954}, "that hybrid with spin–orbit coupling": {"electrons": 1.143, "holes": -0.954}}, "calculated_alignment": "staggered (type II)", "layers": [{"material": "Ba₀.₅Sr₀.₅Hf₀.₂₅Ge₀.₇₅O₃", "is_an_ordered_model_of_an_alloy": true, "strains_along_the_cell_vectors_in_the_plane_percent": [2.86, 2.86], "principal_strains_in_the_plane_percent": [2.86, 2.86], "strain_along_the_growth_percent": -1.87, "mean_bonds_A": {"Hf–O": 2.085, "Ge–O": 1.958}, "mean_B_O_B_angles_degrees": {"in the plane": 177.6, "across the plane": 180.0}, "electronic_permittivity_r2scan": 4.43, "share_of_exact_exchange": 0.226, "orbitals_of_the_edges_r2scan": {"valence": {"O 2p": 0.997}, "conduction": {"O 2s": 0.188, "O 2p": 0.215, "Hf 6s": 0.048, "Ge 4s": 0.519, "Ba 6s": 0.011, "Sr 5s": 0.007}}, "gap_eV": {"r²SCAN": 2.119, "HSE06": 3.162, "dielectric-dependent hybrid": 3.651, "that hybrid with spin–orbit coupling": 3.652}, "structure_before_relaxing_A": {"symbols": ["O", "O", "O", "O", "O", "O", "O", "O", "O", "O", "O", "O", "Hf", "Ge", "Ge", "Ge", "Ba", "Sr", "Ba", "Sr"], "cell": [[5.715, 0.0, 0.0], [0.0, 5.715, 0.0], [0.0, 0.0, 7.725104]], "positions": [[1.285875, 1.571625, -0.193137], [4.143375, 1.285875, 0.193137], [1.571625, 4.429125, -0.193137], [4.429125, 4.143375, 0.193137], [0.285737, 0.0, 1.931276], [2.571763, 2.8575, 1.931276], [1.285875, 1.571625, 4.055689], [4.143375, 1.285875, 3.669415], [1.571625, 4.429125, 4.055689], [4.429125, 4.143375, 3.669415], [-0.285737, 0.0, 5.793828], [3.143237, 2.8575, 5.793828], [0.0, 0.0, 0.0], [2.8575, 2.8575, 0.0], [0.0, 0.0, 3.862552], [2.8575, 2.8575, 3.862552], [2.8575, 0.0, 1.931276], [0.0, 2.8575, 1.931276], [2.8575, 0.0, 5.793828], [0.0, 2.8575, 5.793828]]}, "structure_after_relaxing_A": {"symbols": ["O", "O", "O", "O", "O", "O", "O", "O", "O", "O", "O", "O", "Hf", "Ge", "Ge", "Ge", "Ba", "Sr", "Ba", "Sr"], "cell": [[5.715, 0.0, 0.0], [0.0, 5.715, 0.0], [-6.4e-05, -2.1e-05, 7.709902]], "positions": [[1.468577, 1.511864, 7.709749], [4.246363, 1.511894, 0.000147], [1.468573, 4.203085, 7.709754], [4.246359, 4.203114, 0.000153], [0.000178, -7e-06, 2.038648], [2.857104, 2.85748, 1.975007], [1.393354, 1.468327, 3.855152], [4.321605, 1.468324, 3.854754], [1.393331, 4.246654, 3.855148], [4.321582, 4.246651, 3.85475], [5.714758, -1.4e-05, 5.671254], [2.857832, 2.857498, 5.734895], [0.0, -0.0, 0.0], [2.8575, 2.8575, 0.0], [-3.2e-05, -1.1e-05, 3.854951], [2.857468, 2.857489, 3.854951], [2.857487, -8e-06, 1.98928], [8e-05, 2.85749, 2.01649], [2.857449, -1.4e-05, 5.720622], [-0.000144, 2.857488, 5.693412]]}}, {"material": "La₀.₅Bi₀.₅ScO₃", "is_an_ordered_model_of_an_alloy": true, "strains_along_the_cell_vectors_in_the_plane_percent": [0.0, 0.0], "principal_strains_in_the_plane_percent": [0.0, 0.0], "strain_along_the_growth_percent": 0.16, "mean_bonds_A": {"Sc–O": 2.114}, "mean_B_O_B_angles_degrees": {"in the plane": 146.1, "across the plane": 146.1}, "electronic_permittivity_r2scan": 5.33, "share_of_exact_exchange": 0.188, "orbitals_of_the_edges_r2scan": {"valence": {"O 2p": 0.802, "La 5d": 0.007, "La 4f": 0.01, "Bi 6s": 0.16, "Bi 6p": 0.013}, "conduction": {"O 2s": 0.057, "O 2p": 0.153, "Sc 3d": 0.211, "La 5d": 0.021, "La 4f": 0.03, "Bi 6p": 0.515}}, "gap_eV": {"r²SCAN": 3.518, "HSE06": 4.249, "dielectric-dependent hybrid": 4.503, "that hybrid with spin–orbit coupling": 3.841}, "structure_before_relaxing_A": {"symbols": ["O", "O", "O", "O", "O", "O", "O", "O", "O", "O", "O", "O", "Sc", "Sc", "Sc", "Sc", "La", "Bi", "La", "Bi"], "cell": [[5.715, 0.0, 0.0], [0.0, 5.715, 0.0], [0.0, 0.0, 8.082]], "positions": [[1.285875, 1.571625, -0.202056], [4.143375, 1.285875, 0.202056], [1.571625, 4.429125, -0.202056], [4.429125, 4.143375, 0.202056], [0.285742, 0.0, 2.0205], [2.571758, 2.8575, 2.0205], [1.285875, 1.571625, 4.243056], [4.143375, 1.285875, 3.838944], [1.571625, 4.429125, 4.243056], [4.429125, 4.143375, 3.838944], [-0.285742, 0.0, 6.0615], [3.143242, 2.8575, 6.0615], [0.0, 0.0, 0.0], [2.8575, 2.8575, 0.0], [0.0, 0.0, 4.041], [2.8575, 2.8575, 4.041], [2.8575, 0.0, 2.0205], [0.0, 2.8575, 2.0205], [2.8575, 0.0, 6.0615], [0.0, 2.8575, 6.0615]]}, "structure_after_relaxing_A": {"symbols": ["O", "O", "O", "O", "O", "O", "O", "O", "O", "O", "O", "O", "Sc", "Sc", "Sc", "Sc", "La", "Bi", "La", "Bi"], "cell": [[5.715, 0.0, 0.0], [0.0, 5.715, 0.0], [0.0, 0.0, 8.095219]], "positions": [[1.134946, 1.727831, 7.595551], [3.952034, 1.107837, 0.348585], [1.762966, 4.607163, 7.746634], [4.580054, 3.987169, 0.499668], [0.543138, 0.193745, 2.023805], [2.218778, 3.004844, 2.023805], [1.134946, 1.727831, 4.547277], [3.952034, 1.107837, 3.699024], [1.762966, 4.607163, 4.396194], [4.580054, 3.987169, 3.547942], [5.171862, -0.193745, 6.071414], [3.496222, 2.710156, 6.071414], [0.0, 0.0, -0.0], [2.8575, 2.8575, -0.0], [0.0, 0.0, 4.047609], [2.8575, 2.8575, 4.047609], [2.888488, -0.229472, 2.023805], [-0.061636, 2.673744, 2.023805], [2.826512, 0.229472, 6.071414], [0.061636, 3.041256, 6.071414]]}}], "superlattice": {"thicknesses_A": {"Ba₀.₅Sr₀.₅Hf₀.₂₅Ge₀.₇₅O₃": 21.2, "La₀.₅Bi₀.₅ScO₃": 26.3}, "atoms_held": [1, 3, 6, 8, 11, 14, 17, 20, 23, 26, 29, 31, 34, 36, 39, 42, 45, 48, 51, 53, 56, 59, 63, 66, 70, 73, 76, 79, 82, 85, 89, 92, 95, 98, 102, 105, 108, 111, 115, 118], "structure_before_relaxing_A": {"symbols": ["O", "O", "O", "O", "O", "O", "O", "O", "O", "O", "O", "O", "O", "O", "O", "O", "O", "O", "O", "O", "O", "O", "O", "O", "O", "O", "O", "O", "O", "O", "O", "O", "O", "Hf", "Hf", "Hf", "Ge", "Ge", "Ge", "Ge", "Ge", "Ge", "Ge", "Ge", "Ba", "Ba", "Ba", "Sr", "Sr", "Sr", "Ba", "Ba", "Sr", "Sr", "Sr", "O", "O", "O", "O", "O", "O", "O", "O", "O", "O", "O", "O", "O", "O", "O", "O", "O", "O", "O", "O", "O", "O", "O", "O", "O", "O", "O", "O", "O", "O", "O", "O", "O", "O", "O", "O", "O", "O", "O", "Sc", "Sc", "Sc", "Sc", "Sc", "Sc", "Sc", "Sc", "Sc", "Sc", "Sc", "Sc", "Sc", "La", "La", "La", "Bi", "Bi", "Bi", "La", "La", "La", "La", "Bi", "Bi", "Bi"], "cell": [[5.715, 0.0, 0.0], [0.0, 5.715, 0.0], [-0.000176, -5.8e-05, 47.511692]], "positions": [[1.468465, 1.511828, 47.511539], [1.468577, 1.511864, 7.709749], [1.468513, 1.511843, 15.419651], [4.246299, 1.511873, 7.710049], [4.246235, 1.511852, 15.419951], [1.468461, 4.203049, 47.511544], [1.468573, 4.203085, 7.709754], [1.468509, 4.203064, 15.419656], [4.246295, 4.203093, 7.710055], [4.246231, 4.203072, 15.419957], [0.000178, 5.714993, 2.038648], [0.000114, 5.714972, 9.74855], [5e-05, 5.714951, 17.458452], [2.857104, 2.85748, 1.975007], [2.85704, 2.857459, 9.684909], [2.856976, 2.857438, 17.394811], [1.393354, 1.468327, 3.855152], [1.39329, 1.468306, 11.565054], [1.393226, 1.468285, 19.274956], [4.321605, 1.468324, 3.854754], [4.321541, 1.468303, 11.564656], [4.321477, 1.468282, 19.274558], [1.393331, 4.246654, 3.855148], [1.393267, 4.246633, 11.56505], [1.393203, 4.246612, 19.274952], [4.321582, 4.246651, 3.85475], [4.321518, 4.24663, 11.564652], [4.321454, 4.246609, 19.274554], [5.714758, 5.714986, 5.671254], [5.714694, 5.714965, 13.381156], [2.857832, 2.857498, 5.734895], [2.857768, 2.857477, 13.444797], [2.857704, 2.857456, 21.154699], [-0.0, 0.0, 0.0], [5.714936, 5.714979, 7.709902], [5.714872, 5.714958, 15.419804], [2.857436, 2.857479, 7.709902], [2.857372, 2.857458, 15.419804], [5.714968, 5.714989, 3.854951], [5.714904, 5.714968, 11.564853], [5.71484, 5.714947, 19.274755], [2.857468, 2.857489, 3.854951], [2.857404, 2.857468, 11.564853], [2.85734, 2.857447, 19.274755], [2.857487, 5.714992, 1.98928], [2.857423, 5.714971, 9.699182], [2.857359, 5.71495, 17.409084], [8e-05, 2.85749, 2.01649], [1.6e-05, 2.857469, 9.726392], [-4.8e-05, 2.857448, 17.436294], [2.857449, 5.714986, 5.720622], [2.857385, 5.714965, 13.430524], [5.714856, 2.857488, 5.693412], [5.714792, 2.857467, 13.403314], [5.714728, 2.857446, 21.113216], [1.13477, 1.727773, 22.726367], [1.13477, 1.727773, 30.821586], [1.13477, 1.727773, 38.916805], [3.951858, 1.107779, 23.57462], [3.951858, 1.107779, 31.669839], [3.951858, 1.107779, 39.765058], [3.952034, 1.107837, 0.348585], [1.76279, 4.607105, 22.87745], [1.76279, 4.607105, 30.972669], [1.76279, 4.607105, 39.067888], [4.579878, 3.987111, 23.725703], [4.579878, 3.987111, 31.820922], [4.579878, 3.987111, 39.916141], [4.580054, 3.987169, 0.499668], [0.542962, 0.193687, 25.24984], [0.542962, 0.193687, 33.345059], [0.542962, 0.193687, 41.440278], [2.218602, 3.004786, 25.24984], [2.218602, 3.004786, 33.345059], [2.218602, 3.004786, 41.440278], [1.13477, 1.727773, 27.773312], [1.13477, 1.727773, 35.868531], [1.13477, 1.727773, 43.96375], [3.951858, 1.107779, 26.925059], [3.951858, 1.107779, 35.020278], [3.951858, 1.107779, 43.115497], [1.76279, 4.607105, 27.622229], [1.76279, 4.607105, 35.717448], [1.76279, 4.607105, 43.812667], [4.579878, 3.987111, 26.773977], [4.579878, 3.987111, 34.869196], [4.579878, 3.987111, 42.964415], [5.171686, 5.521197, 21.20223], [5.171686, 5.521197, 29.297449], [5.171686, 5.521197, 37.392668], [5.171686, 5.521197, 45.487887], [3.496046, 2.710098, 29.297449], [3.496046, 2.710098, 37.392668], [3.496046, 2.710098, 45.487887], [5.714824, 5.714942, 23.226035], [5.714824, 5.714942, 31.321254], [5.714824, 5.714942, 39.416473], [2.857324, 2.857442, 23.226035], [2.857324, 2.857442, 31.321254], [2.857324, 2.857442, 39.416473], [2.8575, 2.8575, 0.0], [5.714824, 5.714942, 27.273644], [5.714824, 5.714942, 35.368863], [5.714824, 5.714942, 43.464082], [2.857324, 2.857442, 27.273644], [2.857324, 2.857442, 35.368863], [2.857324, 2.857442, 43.464082], [2.888312, 5.48547, 25.24984], [2.888312, 5.48547, 33.345059], [2.888312, 5.48547, 41.440278], [5.653188, 2.673686, 25.24984], [5.653188, 2.673686, 33.345059], [5.653188, 2.673686, 41.440278], [2.826336, 0.229414, 21.20223], [2.826336, 0.229414, 29.297449], [2.826336, 0.229414, 37.392668], [2.826336, 0.229414, 45.487887], [0.06146, 3.041198, 29.297449], [0.06146, 3.041198, 37.392668], [0.06146, 3.041198, 45.487887]]}, "structure_after_relaxing_A": {"symbols": ["O", "O", "O", "O", "O", "O", "O", "O", "O", "O", "O", "O", "O", "O", "O", "O", "O", "O", "O", "O", "O", "O", "O", "O", "O", "O", "O", "O", "O", "O", "O", "O", "O", "Hf", "Hf", "Hf", "Ge", "Ge", "Ge", "Ge", "Ge", "Ge", "Ge", "Ge", "Ba", "Ba", "Ba", "Sr", "Sr", "Sr", "Ba", "Ba", "Sr", "Sr", "Sr", "O", "O", "O", "O", "O", "O", "O", "O", "O", "O", "O", "O", "O", "O", "O", "O", "O", "O", "O", "O", "O", "O", "O", "O", "O", "O", "O", "O", "O", "O", "O", "O", "O", "O", "O", "O", "O", "O", "O", "Sc", "Sc", "Sc", "Sc", "Sc", "Sc", "Sc", "Sc", "Sc", "Sc", "Sc", "Sc", "Sc", "La", "La", "La", "Bi", "Bi", "Bi", "La", "La", "La", "La", "Bi", "Bi", "Bi"], "cell": [[5.715, 0.0, 0.0], [0.0, 5.715, 0.0], [-0.000176, -5.8e-05, 47.511692]], "positions": [[1.191813, 1.657057, 47.119137], [1.468577, 1.511864, 7.709749], [1.46598, 1.515743, 15.405848], [4.246299, 1.511873, 7.710049], [4.247188, 1.521122, 15.442544], [1.716121, 4.567487, 47.17786], [1.468573, 4.203085, 7.709754], [1.456672, 4.202257, 15.412137], [4.246295, 4.203093, 7.710055], [4.234934, 4.209815, 15.451261], [0.062179, 5.807821, 2.026344], [0.000114, 5.714972, 9.74855], [0.067108, 5.721815, 17.47891], [2.706487, 2.8092, 2.065521], [2.85704, 2.857459, 9.684909], [2.740808, 2.843497, 17.409882], [1.418724, 1.475527, 3.951614], [1.39329, 1.468306, 11.565054], [1.257928, 1.265143, 19.512892], [4.348531, 1.425484, 3.859504], [4.321541, 1.468303, 11.564656], [4.224611, 1.447468, 19.127058], [1.267011, 4.340047, 3.901124], [1.393267, 4.246633, 11.56505], [1.681769, 4.176778, 19.473863], [4.220962, 4.148378, 3.842173], [4.321518, 4.24663, 11.564652], [4.46369, 4.239142, 19.089716], [5.660849, 5.730115, 5.689554], [5.714694, 5.714965, 13.381156], [2.841354, 2.846718, 5.750108], [2.857768, 2.857477, 13.444797], [3.221539, 2.747816, 21.094372], [-0.023193, 0.028853, -0.052491], [5.714936, 5.714979, 7.709902], [5.701282, 5.719823, 15.437375], [2.857436, 2.857479, 7.709902], [2.860963, 2.860222, 15.427301], [5.841741, 5.794862, 3.869697], [5.714904, 5.714968, 11.564853], [5.547786, 5.861602, 19.326834], [2.968095, 2.781732, 3.886702], [2.857404, 2.857468, 11.564853], [3.081778, 3.022831, 19.280332], [2.888422, 5.650668, 2.026478], [2.857423, 5.714971, 9.699182], [2.801242, 5.737009, 17.40087], [0.060255, 2.8765, 2.135299], [1.6e-05, 2.857469, 9.726392], [0.140429, 2.882128, 17.412324], [2.88091, 5.676446, 5.740374], [2.857385, 5.714965, 13.430524], [5.751642, 2.888925, 5.738398], [5.714792, 2.857467, 13.403314], [5.817644, 3.000364, 21.163798], [1.250165, 1.593062, 22.807491], [1.13477, 1.727773, 30.821586], [1.142109, 1.721714, 38.896817], [3.977003, 1.073444, 23.45632], [3.951858, 1.107779, 31.669839], [3.957298, 1.115347, 39.757485], [3.99805, 1.101368, -0.025193], [1.751514, 4.558092, 22.857162], [1.76279, 4.607105, 30.972669], [1.758943, 4.602474, 39.048669], [4.595673, 3.95345, 23.646062], [4.579878, 3.987111, 31.820922], [4.574652, 3.993697, 39.908246], [4.700984, 3.912962, 0.1287], [0.5309, 0.131706, 25.240628], [0.542962, 0.193687, 33.345059], [0.550216, 0.17056, 41.39937], [2.228886, 3.013337, 25.224558], [2.218602, 3.004786, 33.345059], [2.212584, 3.00569, 41.406799], [1.136289, 1.716915, 27.763001], [1.13477, 1.727773, 35.868531], [1.191992, 1.667441, 43.935782], [3.93639, 1.08895, 26.896206], [3.951858, 1.107779, 35.020278], [3.968755, 1.100726, 43.1289], [1.759007, 4.593468, 27.613953], [1.76279, 4.607105, 35.717448], [1.784472, 4.621494, 43.728421], [4.578712, 3.975838, 26.731646], [4.579878, 3.987111, 34.869196], [4.591256, 3.981816, 42.947488], [5.311379, 5.590851, 21.115818], [5.169009, 5.518306, 29.288087], [5.171686, 5.521197, 37.392668], [5.265887, 5.440723, 45.433571], [3.498536, 2.705209, 29.284664], [3.496046, 2.710098, 37.392668], [3.422528, 2.80114, 45.424798], [5.753153, 5.709017, 23.229707], [5.714824, 5.714942, 31.321254], [5.718123, 5.722663, 39.39724], [2.833611, 2.816059, 23.19005], [2.857324, 2.857442, 31.321254], [2.851074, 2.857384, 39.400843], [2.908775, 2.876673, -0.027401], [5.71256, 5.709292, 27.259253], [5.714824, 5.714942, 35.368863], [5.755858, 5.733224, 43.383909], [2.861859, 2.850748, 27.256274], [2.857324, 2.857442, 35.368863], [2.804984, 2.851959, 43.419901], [2.893338, 5.483811, 25.201889], [2.888312, 5.48547, 33.345059], [2.897131, 5.487085, 41.425686], [5.663958, 2.703443, 25.198167], [5.653188, 2.673686, 33.345059], [5.632335, 2.702552, 41.425708], [2.749919, 0.179846, 21.223862], [2.823356, 0.223104, 29.284906], [2.826336, 0.229414, 37.392668], [2.805132, 0.246422, 45.393084], [0.069188, 3.032024, 29.287519], [0.06146, 3.041198, 37.392668], [-0.089237, 3.119733, 45.55316]]}}, "run_times": ["r²SCAN relaxation of a strained layer in the DFT code, 4 runs (20 atoms): 29 to 137 s each on 16 vCPUs (AMD EPYC, Intel Xeon).", "r²SCAN bands and permittivity of a strained layer in the DFT code, 2 runs (20 atoms): 70 to 99 s each on 16 vCPUs (AMD EPYC).", "r²SCAN, HSE06, dielectric-dependent hybrid and spin–orbit levels of a strained layer in the DFT code, 2 runs (20 atoms): 148 to 178 s each on 16 vCPUs (AMD EPYC, Intel Xeon).", "r²SCAN relaxation of the superlattice (120 atoms): 842 s on 16 vCPUs (Intel Xeon)."]}